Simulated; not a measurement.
{"formula": "Ni6SnS2", "space_group": "I4mm", "property": "band gap", "method": {"name": "HSE06, without phonons or spin–orbit coupling", "program": "dft", "known_error": "In our tests HSE06 left no gap in two magnets that are measured to have one of about 1 eV or more."}, "notes": ["The calculation keeps the crystal's symmetry, so it could miss a gap that needs orbitals or charges to order, or atoms to pair."], "caution": "Some of these results are doubtful; see the notes after them.", "values": {"band_gap_eV": 0.0, "sizes_of_the_largest_moments_within_atomic_spheres_μB": {"Ni": 0.97}}, "structure": {"cell": {"a": 3.609, "c": 18.043}, "sites": [["Ni", "2a", 0, 0, 0], ["Ni", "2a", 0, 0, 0.2915], ["Ni", "4b", 0, 0.5, 0.1056], ["Ni", "4b", 0, 0.5, 0.3928], ["Sn", "2a", 0, 0, 0.4984], ["S", "2a", 0, 0, 0.1745], ["S", "2a", 0, 0, 0.8182]], "relaxed_in": "r²SCAN", "starting_structure": "a guess, made by putting other elements into another crystal's structure, and relaxing or resizing it with learned potentials"}, "ground_state": {"method": "r²SCAN", "program": "dft", "energy_above_hull_meV_per_atom": 41, "band_gap_eV": 0.0, "band_gap_with_spin_orbit_eV": 0.0, "magnetic_order": "ferrimagnetic", "kind_of_order_is_decided_in_this_method": false}, "notes_on_the_results": {"notes": ["Neither spin has a gap at the Fermi level in HSE06.", "HSE06's state is the lower of two that were found with the d or f orbitals filled differently, by 4 meV per atom.", "HSE06's run for the gap ends with other moments than the ground state's: the moment on one Ni goes from 0.04 to 0.69 μB.", "The remaining notes are on the crystal's structure and ground state.", "The magnetic order is undecided, since the lowest states are too close to rank with confidence. DFT often gives a metal weak moments that the real one lacks, so this one's may not be real."]}, "run_times": {"this_property": ["HSE06 single point with band energies, 2 runs (18 atoms, 80 k-points, bands at 13 k-points, spin-polarised): 8.1 to 12 min each on 16 vCPUs (AMD EPYC).", "PBEsol+U single point, 2 runs (18 atoms, 15 k-points, spin-polarised): 20 to 25 s each on 4 vCPUs (AMD EPYC).", "PBEsol+U search for the lowest filling of the orbitals (18 atoms, 15 k-points, spin-polarised, light settings): 5.2 min on 4 vCPUs (AMD EPYC).", "Together these used 5.7 vCPU-hours."]}}